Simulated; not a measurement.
{"formula": "Ag4PoSe", "space_group": "Amm2", "property": "optical response and colour of a metal", "method": {"name": "r²SCAN", "program": "dft", "known_error": "In our tests on 21 metals, its reflectance near 633 nm missed the measured one by 4 percentage points in the median, but by 19 to 28 in copper, TiN and AuAl₂, and in an earlier test by 38 in VN."}, "notes": ["The spectrum is that of independent particles, without local fields or spin–orbit coupling. The free electrons' damping isn't calculated, but taken as 0.1 eV. The transitions between bands are smeared by 0.1 eV, and their lifetimes, which would smooth peaks and dips, are left out.", "A reflectance is a flat surface's at normal incidence, and the colour is that of its mirror reflection in daylight. They and ε are means over polarisations. The film is free-standing and has that mean ε, and the sunlight is AM1.5G. The sphere is far smaller than the wavelength, and a value for a range is a mean over photon energy. The dip is the lowest clear local minimum from 390 to 750 nm, and its place is only rough.", "r²SCAN puts the filled d bands of Ag too high, so any transitions from them begin too low, in a true metal by some tenths of an eV.", "The remaining notes are on the crystal's structure and ground state.", "Nearly all the compounds of Po from which the hull is built are copies of like elements' compounds, so a missing competing phase is likelier than usual.", "r²SCAN puts Cu's and Ag's filled d levels too high, so such a compound's gap is typically 0.6 to 1.1 eV too narrow, and can close."], "caution": "Some of these results are doubtful; see the notes after them.", "values": {"unscreened_plasma_energy_of_free_electrons_eV": null, "polarisation_of_plasmon_and_onset": "none, as they are those of the mean ε", "lowest_plasmon_eV": null, "interband_onset_eV": null, "reflectance_percent": {"450 nm": 37, "550 nm": 34, "633 nm": 34, "650 nm": 34}, "permittivity_at_633_nm": {"ε1": 9.1, "ε2": 8.1}, "dip_in_reflectance": {"wavelength_nm": 610, "reflectance_percent": 34}, "interband_ε2": {"0.5 eV": 7.3, "0.75 eV": 7.7, "1 eV": 11, "1.25 eV": 12, "1.5 eV": 10, "2 eV": 8.0, "3 eV": 10, "5 eV": 10}, "colour_CIELAB": {"L*": 65, "a*": 0, "b*": -3, "C*": 3}, "sunlight_absorbed_by_an_opaque_piece_percent": 63, "daylight_through_a_10_nm_film_percent": 42, "width_of_hyperbolic_range_eV": 0.0, "absorption_of_a_small_sphere_in_water_um2_per_um3": {"400 to 700 nm": 10, "700 to 1350 nm": 4.7}, "mean_interband_ε2_from_800_to_2500_nm": 10}, "structure": {"cell": {"a": 6.705, "b": 7.195, "c": 5.825}, "sites": [["Ag", "8f", 0.2748, 0.1977, 0], ["Po", "2a", 0, 0, 0.3132], ["Se", "2b", 0.5, 0, 0.6806]], "relaxed_in": "r²SCAN", "starting_structure": "a guess, made by putting other elements into another crystal's structure, with its cell estimated from like compounds, by learned potentials and a fit to DFT's volumes"}, "ground_state": {"method": "r²SCAN", "program": "dft", "energy_above_hull_meV_per_atom": 43, "magnetic_order": "none"}, "notes_on_the_results": {"notes": ["In this method it is a semimetal, whose few free carriers depend on how the Fermi level is smeared. Their plasma energy comes out under 0.1 eV, which is too rough to count as a value, and the plasmon gets none either.", "Up to 8 eV, the mean ε₂ of the transitions between bands has local peaks of 13 at 1.3 eV, 11 at 3.6 eV and 11 at 4.6 eV. It is already over 1 at 0.3 eV, the lowest energy that is looked at, so no onset is given.", "At 633 nm, depending on the polarisation, it reflects 34% along a, 38% along b and 29% along c, a contrast of 9 points.", "The absorption of a small sphere of it in water has no strong, clear peak between 0.5 and 5 eV, but rises to 47 μm² per μm³ by 5 eV. The sphere's plasmon needs ε₁ near −3.5 and a small ε₂.", "From 4.65 eV to 5.12 eV, ε₁ is negative for one polarisation and positive for another, and that is the widest of several such stretches. But to count as hyperbolic it has to be larger in size than ε₂ in both, and no such range is 0.05 eV wide. Within that stretch it comes nearest at 4.88 eV, where ε is 2.3 + 8.0i along a, −2.2 + 9.4i along b and 3.0 + 12i along c."]}, "run_times": {"this_property": ["r²SCAN single point with independent-particle optics (6 atoms, 216 k-points, 40 empty bands, k·p interpolation between the k-points): 15 min on 4 vCPUs (Intel Xeon)."]}}